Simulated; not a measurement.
{"formula": "Ba2ZnGa4Ge3", "space_group": "P-4m2", "property": "relaxed structure and formation energy", "method": {"name": "r²SCAN", "program": "dft", "known_error": "On alloys and other crystals with few anions or none in our tests, it missed measured formation enthalpies by 0.05 eV per atom and volumes by 1.5% on average. Its competing phases and elements may have used any of our builds. Put on one zero, their energies agreed within 0.13 meV per atom in nine of ten, but about one magnetic run in fifty ended in another state."}, "notes": ["A learned potential took the relaxation's first steps, and DFT finished it. No distortion of lower symmetry was looked for, except any that an order of spins or orbitals brings, so the crystal may be unstable against one.", "The hull is built from a list of measured and predicted phases of these elements, in the same method. Most of those were relaxed by a learned potential and then loosely by DFT, which in a few left the potential's cell as it was.", "The states at the Fermi level are averaged over about 0.1 eV.", "A label such as Ga1 counts that element's sites, in the structure's order.", "The formation energy is relative to bcc Ba, hcp Zn, α-Ga and diamond Ge.", "Our list of phases has no other structure of this formula, so none was compared."], "structure": {"cell": {"a": 4.701, "c": 10.235}, "sites": [["Ba", "2g", 0, 0.5, 0.245], ["Zn", "1a", 0, 0, 0], ["Ga", "1c", 0.5, 0.5, 0.5], ["Ga", "1d", 0, 0, 0.5], ["Ga", "2g", 0, 0.5, 0.8789], ["Ge", "1b", 0.5, 0.5, 0], ["Ge", "2g", 0, 0.5, 0.6239]], "relaxed_in": "r²SCAN", "before_relaxation": {"source": "a calculated one from the Alexandria database", "space_group": "P-4m2", "cell": {"a": 4.754, "c": 10.358}, "sites": [["Ba", "2g", 0, 0.5, 0.247], ["Zn", "1a", 0, 0, 0], ["Ga", "1c", 0.5, 0.5, 0.5], ["Ga", "1d", 0, 0, 0.5], ["Ga", "2g", 0, 0.5, 0.8767], ["Ge", "1b", 0.5, 0.5, 0], ["Ge", "2g", 0, 0.5, 0.6227]]}}, "values": {"formation_energy_eV_per_atom": -0.413, "energy_above_hull_meV_per_atom": 70, "cohesive_energy_eV_per_atom": 3.27, "band_gap_eV": 0.0, "states_at_fermi_level_per_eV_per_atom": 0.26, "unenhanced_sommerfeld_coefficient_mJ_per_K2_per_mol_of_atoms": 0.62, "density_g_per_cm3": 6.14, "volume_Å3_per_atom": 22.62, "magnetic_order": "none", "dimensions_of_bonding": 3, "is_polar": false, "nearest_neighbours_Å": {"Ga–Ge": 2.61, "Zn–Ga": 2.66, "Ba–Zn": 3.44}, "neighbours": {"Ba": "2 Zn at 3.44 Å, 6 Ge (2 at 3.44 and 4 at 3.58 Å) and 9 Ga (4 at 3.51, 4 at 3.56 and 1 at 3.75 Å) [1 more Ge at 3.88 Å]", "Zn": "4 Ga at 2.66 Å, 4 Ge at 3.32 Å and 4 Ba at 3.44 Å", "Ga1 and Ga2": "4 Ge at 2.67 Å, 4 Ga at 3.32 Å and 4 Ba at 3.51 Å", "Ga3": "3 Ge (1 at 2.61 and 2 at 2.66 Å), 2 Zn at 2.66 Å and 5 Ba (4 at 3.56 and 1 at 3.75 Å)", "Ge1": "4 Ga at 2.66 Å, 4 Zn at 3.32 Å and 4 Ba at 3.44 Å", "Ge2": "5 Ga (1 at 2.61 and 4 at 2.67 Å) and 4 Ba at 3.58 Å [1 more Ba at 3.88 Å]"}, "lowest_mixture_of_other_formulas": [{"formula": "BaGa2Ge2", "space_group": "Pnma", "share_of_atoms": 0.5, "formation_energy_eV_per_atom": -0.49, "structure_is_by_analogy": true}, {"formula": "BaGa4", "space_group": "I4/mmm", "share_of_atoms": 0.25, "formation_energy_eV_per_atom": -0.509, "structure_is_from": "the Materials Project"}, {"formula": "BaZn2Ge2", "space_group": "I4/mmm", "share_of_atoms": 0.25, "formation_energy_eV_per_atom": -0.446, "structure_is_from": "the Materials Project"}], "energy_above_that_mixture_meV_per_atom": 70}, "notes_on_the_results": {"notes": ["No lower state came from starting with parallel or opposed spins.", "Its electrons could fill whole bands, but these overlap the next by at least 1.81 eV."]}, "run_times": {"relaxation_and_ground_state": ["The learned potential PET-MAD, first guess at the structure, which DFT may not use (10 atoms): 11 s on 4 vCPUs (AMD EPYC).", "r²SCAN single point, 7 runs: from 14 s (10 atoms, 144 k-points, light settings) to 39 s (20 atoms, 72 k-points, spin-polarised, light settings) on 4 vCPUs (AMD EPYC), summing to 2.7 min.", "r²SCAN single point, 2 runs (20 atoms, 72 k-points, spin-polarised, light settings): 15 to 19 s each on 16 vCPUs (AMD EPYC).", "r²SCAN relaxation (10 atoms, 192 k-points, 5 steps): 12 s on 16 vCPUs (AMD EPYC).", "r²SCAN single point with band energies (10 atoms, 196 k-points, bands at 121 k-points): 16 s on 16 vCPUs (AMD EPYC).", "Together these used 28 vCPU-minutes."]}}